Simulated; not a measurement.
{"step": "Rh(Me-amd)(CO)2* → Rh(Me-amd)(CO)* + CO*", "abbreviations": {"Me-amd": "N,N'-dimethylacetamidinate, C4H9N2"}, "face": "MnP-type RhSi(011)", "about": "Part of a network of reactions for the thermal atomic layer deposition of RhSi on itself. The slab was cut from the crystal at rev-vdW-DF2's lattice (a = 5.570, b = 3.107, c = 6.393 Å), and is 7.0 Å thick, with its lowest 50% of atoms held and Si outermost. In rev-vdW-DF2 it had the lowest surface energy of 38 endings of 9 low-index faces that aren't polar, each in its smallest cell, at chemical potentials midway between those of the film's equilibria with its two neighbouring solids. In rev-vdW-DF2's tests of this slab with Cl, CO and an adatom, a finer k-mesh than the energies' moved an energy of adsorption by up to 0.02 eV (1.2%), and more held layers by 0.05 eV (3.8%), where the percentages are of those energies' mean size. The film is taken to be this form of the crystal, though it may grow in another, or be amorphous.", "method": "Plane-wave PAW DFT in our DFT code. rev-vdW-DF2 made the structures and vibrations, from starts that learned potentials proposed, and r²SCAN+rVV10, optB88-vdW and RPBE are single points on those structures. optB88-vdW is close kin to rev-vdW-DF2, so their agreement shows little, and RPBE has no dispersion, so it binds large fragments too weakly. A star marks what is adsorbed. Each fragment is alone in its cell on a clean face, where a film that grows is crowded and rough. Energies are electronic, with no zero-point energy unless they say so. The slab is Rh48Si48, with its lowest 48 atoms held, in a cell of 1.58 nm² by 25 Å, with a dipole correction. Its k-mesh is 2×2 shifted for structures and 2×2 shifted for energies, which are extrapolated from a Gaussian smearing of 0.2 eV. Each energy had a search for lower electronic states. rev-vdW-DF2's also tested for a magnet, and the other methods have spin only where it found one. Wavenumbers are with the slab held still, so by the reduced mass the stretch of a bond to one of its atoms is too low, by up to about half where that atom is much the lighter. Reactants and products are each at their lowest found, and apart, from runs that aren't among those timed here. For a metal complex that any cycle doses, a whole silane, H2, O2, O3 and N2O, that is only among the forms in which it lands from the gas. Free molecules and solids were relaxed in rev-vdW-DF2 too, in cells and meshes of their own, and each method has one cutoff for them and the slab. Atoms count as bonded within 1.22 times the sum of their covalent radii plus 0.1 Å, and hollows of different stacking aren't told apart.", "search": "The learned potential PET-MAD began 18 scans and 40 guesses with the bonds half made, and refined the lowest, which it also tried at 24 other places. Another learned potential climbed from 32 copies of the lowest tops. DFT tried 3 of the lowest paths, and a lower one may exist. Moves between sites and conformers are taken to be faster than the step. One calculator jumped between all these structures, which is the likely cause of any warning on its trajectory's energy.", "known_errors": ["Against 15 barriers of small molecules on Ru, Rh, Ir and NiAl, derived from measurements (three are those of functionals that match molecular beams, one of them RPBE), the mean absolute error was 0.41 eV (46% of the mean size) in rev-vdW-DF2, 0.50 (55%) in r²SCAN+rVV10, 0.35 (39%) in optB88-vdW and 0.16 (18%) in RPBE. On average rev-vdW-DF2 put the 7 from the gas 0.56 eV (77%) too low, the 5 splittings on the surface 0.29 eV (31%) too low and the 3 recombinations 0.28 eV (22%) too high. In rev-vdW-DF2, 29 differences between them of over 0.2 eV (0.87 on average) were 58% off, and 86% had the right sign. So rev-vdW-DF2 missed our pass mark (0.2 eV and 25%, with differences under 50% off and 85% right in sign). RPBE met it. Trends between faces are barely tested. No measured case had a halogen, a precursor or a large ligand, or was on Mo or a silicide.", "In all 26 whole reactions that were checked against tabulated enthalpies (of metal halides, carbonyls and RuO₄), all four methods put the way from the gaseous precursor to the film too far uphill, by a mean 1.6 to 1.9 eV a molecule (47% to 57% of the mean size). Their spread doesn't show this error, and how it's shared among the steps is unknown.", "A random 162 steps were searched again on PET-MAD alone, about three times as hard and from another seed. In rev-vdW-DF2 its top was over 0.1 eV lower (about 14% of a typical barrier) in 24, and that much higher in 11. Only 10 of the lower ones were converged saddles that lead to the products, and those were at most 0.5 eV lower.", "As a test of the program alone, VASP made r²SCAN+rVV10 single points on the same structures for 1099 steps of smaller fragments without spin. Its barriers differed from our DFT code's by a mean 0.004 eV (0.6% of their mean size), and by at most 0.03."], "outcome": "The top is a saddle that was converged on DFT's forces, with a negative curvature along its mode. DFT relaxations from its two sides gave the structures before and after it. Those could stop at 0.05 eV/Å, so either may be a shelf and no true minimum.", "top_above_the_reactants_eV": {"rev-vdW-DF2": 0.77, "r²SCAN+rVV10": 0.89, "optB88-vdW": 0.71, "RPBE": 0.78, "range": "0.18 eV, 23% of their mean size (0.18 eV without RPBE)"}, "top_above_the_free_molecule_eV": {"rev-vdW-DF2": -2.85, "r²SCAN+rVV10": -3.11, "optB88-vdW": -2.9, "RPBE": -0.84, "range": "2.27 eV, 94% of their mean size (0.26 eV without RPBE)", "signs": "agree"}, "reaction_energy_eV": {"rev-vdW-DF2": -0.14, "r²SCAN+rVV10": -0.09, "optB88-vdW": -0.16, "RPBE": -0.1, "range": "0.07 eV, 57% of their mean size (0.07 eV without RPBE)", "signs": "agree"}, "rates": {"about": "By transition-state theory, at kT/h over the highest in free energy of the top and the two sides, with no tunnelling, diffusion or count of equivalent paths. Where two fragments meet, a constant is per site, and is to be multiplied by both coverages. The adsorbate's atoms vibrate harmonically on a rigid slab, with imaginary modes and those under 50 cm⁻¹ raised to that, which understates the entropy of what is loosely bound.", "°C": [200, 300, 400], "forward": {"rev-vdW-DF2_zero_point_change_to_the_top_eV": -0.03, "rev-vdW-DF2_prefactor_over_the_top_at_300_°C_per_s": "7.3e+12", "log10_rate_constant_per_s": {"rev-vdW-DF2": [4.9, 6.3, 7.3], "r²SCAN+rVV10": [3.6, 5.2, 6.4], "optB88-vdW": [5.6, 6.9, 7.8], "RPBE": [4.8, 6.2, 7.2], "range": [2.0, 1.7, 1.4], "range_without_RPBE": [2.0, 1.7, 1.4]}}, "backward": {"rev-vdW-DF2_zero_point_change_to_the_top_eV": -0.01, "rev-vdW-DF2_prefactor_over_the_top_at_300_°C_per_s": "3.8e+12", "log10_rate_constant_per_s": {"rev-vdW-DF2": [2.9, 4.6, 5.8], "r²SCAN+rVV10": [2.2, 4.0, 5.3], "optB88-vdW": [3.4, 5.0, 6.2], "RPBE": [3.2, 4.9, 6.0], "range": [1.2, 1.0, 0.9], "range_without_RPBE": [1.2, 1.0, 0.9]}}, "from_the_gas": {"about": "Of an ideal gas that is trapped at every collision, and then either leaves or takes this step, on 15 sites a nm².", "collisions_per_site_and_s_at_10_Pa": [5200.0, 4700.0, 4300.0], "log10_chance_per_collision": {"rev-vdW-DF2": [0.0, 0.0, 0.0], "r²SCAN+rVV10": [0.0, 0.0, 0.0], "optB88-vdW": [0.0, 0.0, 0.0], "RPBE": [0.0, -0.4, -1.1], "range": [0.0, 0.4, 1.1], "range_without_RPBE": [0.0, 0.0, 0.0]}}}, "in_rev-vdW-DF2": {"apart": {"Rh(Me-amd)(CO)2*": "Rh to 4 Rh and 2 Si; N to 1 Si; C to 1 Rh", "Rh(Me-amd)(CO)*": "Rh to 4 Rh and 2 Si; N to 1 Rh; N to 1 Si", "CO*": "C to 2 Rh"}, "along_the_path": {"before": {"eV_against_the_top_on_the_structures_mesh": 0.0, "parting_Rh1–C19_Å": 2.29, "bonded": "Rh to 4 Rh and 2 Si; N to 1 Si; C to 1 Si"}, "top": {"eV_against_the_top_on_the_structures_mesh": 0.0, "parting_Rh1–C19_Å": 2.36, "bonded": "Rh to 4 Rh and 2 Si; N to 1 Si; C to 1 Si"}, "after": {"eV_against_the_top_on_the_structures_mesh": -0.39, "parting_Rh1–C19_Å": 4.34, "bonded": "Rh to 4 Rh and 2 Si; N to 1 Si; C to 1 Si"}}, "at_the_top": {"bonds_to_the_slab_Å": {"Rh1–Si(s)": [2.49, 2.51], "Rh1–Rh(s)": [2.69, 2.83, 2.87, 3.02], "N6–Si(s)": [1.83], "C19–Si(s)": [1.96]}, "own_bonds_Å": {"C2–N6": 1.46, "N6–C7": 1.36, "C7–C8": 1.5, "Rh1–N12": 2.13, "C7–N12": 1.32, "N12–C13": 1.46, "Rh1–C17": 1.86, "C17–O18": 1.16, "Rh1–C19": 2.36, "C19–O20": 1.18}, "bader_charge_e": -1.2, "bader_charges_e": {"Rh1": 0.15, "C2": 0.33, "N6": -1.4, "C7": 1.02, "C8": 0.02, "N12": -1.08, "C13": 0.34, "C17": 0.94, "O18": -1.12, "C19": 0.47, "O20": -1.08}, "work_function_eV": {"clean": 4.84, "with_it": 4.31}, "d_band_centre_of_the_bonded_atoms_when_clean_eV": -2.07, "largest_move_of_a_slab_atom_Å": 0.43, "wavenumbers_cm-1": "34 42 47 54 73 79 97 99 118 120 143 167 174 206 230 257 266 269 293 351 379 394 398 413 432 480 529 558 631 821 962 1004 1033 1079 1091 1112 1136 1171 1343 1363 1384 1409 1410 1424 1431 1439 1450 1459 1528 1786 1956 2896 2926 2933 2954 2987 2989 3011 3029 3069", "structure_Å": "Rh1 0.00 0.00 1.01; C2 -3.42 2.38 2.65; H3 -3.38 3.22 1.93; H4 -4.47 2.05 2.69; H5 -3.11 2.76 3.63; N6 -2.52 1.33 2.17; C7 -2.32 0.19 2.89; C8 -3.21 -0.09 4.07; H9 -4.15 -0.54 3.72; H10 -2.73 -0.78 4.77; H11 -3.46 0.83 4.60; N12 -1.40 -0.66 2.48; C13 -1.30 -1.98 3.10; H14 -0.76 -2.64 2.41; H15 -0.73 -1.93 4.04; H16 -2.28 -2.42 3.28; C17 0.81 1.38 1.96; O18 1.26 2.18 2.67; C19 1.75 -1.30 1.90; O20 1.76 -1.53 3.06; Si(s) -0.18 0.12 -1.47; Rh(s) -0.01 2.46 -0.75; Rh(s) 0.50 -2.12 -0.85; Rh(s) -2.11 -1.04 -0.54; Rh(s) 2.09 0.52 -0.61; Si(s) -2.05 1.32 0.41; Si(s) 2.69 -1.66 0.22"}}, "doubts": ["Some of these results are doubtful; see the notes after them."], "notes_on_the_results": {"doubts": ["On a rigid slab the saddle has no imaginary mode, so its lowest one is left out of the rates."]}, "run_times": ["a search for a fragment's poses with the learned potential PET-MAD (116 atoms): 2,125 s on 16 vCPUs (Intel Xeon).", "a search for a step's saddles with the learned potential PET-MAD (116 atoms): 2,171 s on 16 vCPUs (Intel Xeon).", "rev-vdW-DF2 search for a saddle and its ends in our DFT code, with the learned potential PET-MAD choosing the steps, 2 runs (116 atoms): 939 to 9,898 s each on 16 vCPUs (AMD EPYC, Intel Xeon).", "rev-vdW-DF2 relaxation of a slab in our DFT code (96 atoms): 34 s on 16 vCPUs (AMD EPYC).", "rev-vdW-DF2 single point on a slab in our DFT code, with a search for lower electronic states, 3 runs (96 to 116 atoms): 30 to 346 s each on 16 vCPUs (AMD EPYC).", "r²SCAN+rVV10 single point on a slab in our DFT code, with a search for lower electronic states, 2 runs (96 to 116 atoms): 138 to 213 s each on 16 vCPUs (AMD EPYC).", "optB88-vdW single point on a slab in our DFT code, with a search for lower electronic states, 2 runs (96 to 116 atoms): 26 to 71 s each on 16 vCPUs (AMD EPYC, Intel Xeon).", "RPBE single point on a slab in our DFT code, with a search for lower electronic states, 2 runs (96 to 116 atoms): 19 to 30 s each on 16 vCPUs (AMD EPYC).", "searches for saddles and their ends with a learned potential, and not DFT (116 atoms): 23 s on one shared H100.", "rev-vdW-DF2 force constants of an adsorbate by finite differences in our DFT code, 4 runs (116 atoms): 621 to 1,030 s each on 16 vCPUs (AMD EPYC)."]}